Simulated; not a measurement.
{"material": "amorphous SiO₂/largely crystalline HfO₂ with an oxide layer of 75% Tc and 25% Ge", "family": "dipole layers between amorphous silica and largely crystalline hafnia", "design": {"dopant": "Ge", "codopant": "Tc", "share": 75}, "added_cations_1e14_per_cm2": {"Ge": 1.81, "Tc": 5.44}, "method": "Learned potentials made this structure. NEP89 quenched the two films, and PET-MAD relaxed them, and then, with every mass set to 25 u, melted the middle of the stack at 5000 K, held it at 3200 K for 4.5 ps, cooled it to 1400 K in 9 ps and then to 100 K, and relaxed it. r²SCAN at 500 eV (PAW, Γ point, dipole correction) then relaxed it for up to 12 steps, towards 0.12 eV/Å. Atoms tagged 0 stayed where the potentials put them, and those tagged 2 moved as one body. The undoped stacks' and crystalline oxides' values were calculated beforehand in the DFT code, with the same PAW files. A threshold shift is the vacuum step of a blank, which is the same stack with a layer of HfO₂, less this stack's. In trials with Tc alone, no chain of bonds joined the silica to the hafnia in 8 of 11 cells. The shift of such a cell is that of two separate faces with the oxide between them, and not of a bonded gate stack.", "check_against_measurements": "This method missed its check: for six elements, differences between mean shifts were 0.32 V off, where 0.25 was allowed and predicting no change gives 0.44. That supports a large change's direction, and not its size. The other quantities are unchecked. No measured shift was compared for Ge. No measured shift was compared for Tc.", "limits": "There is no silicon channel, gate metal or fixed charge, and the layer was put at the interface by hand. The potentials have no explicit long-range electrostatics. PET-MAD's energies favour large dipoles more than r²SCAN's do, so it probably exaggerates differences between layers. The slab's free faces can set its gap. The melt's height is fixed by an assumed volume for each oxide, which the added thickness mostly repeats.", "note": "This is one small glass. Its step scatters from glass to glass by 0.6 to 1.2 V, depending on the layer, so only the mean of many is a prediction. A state's shares are as the DFT code divides it among the atoms, and another division would give other shares.", "zero_of_the_shifts": "The blank only adds HfO₂ to HfO₂, which should shift nothing, yet its vacuum step lies 0.26 ± 0.05 V from that of the stack with no layer, for an unknown cause. So the zero of these shifts is unsure by about that much, and those from the blank were mostly more negative than the measured ones.", "left_out_of_the_mean_because": "the gap was under 0.2 eV", "r2SCAN": {"vacuum_step_hafnia_less_silica_eV": 0.606, "slab_gap_eV": 0.048, "highest_filled_state_shares": {"Si": 0.0, "O": 0.96, "Hf": 0.04, "Tc": 0.0, "Ge": 0.0}, "lowest_empty_state_shares": {"Si": 0.01, "O": 0.47, "Hf": 0.0, "Tc": 0.52, "Ge": 0.0}, "threshold_shift_V": -2.002, "largest_force_left_eV_per_angstrom": 0.242, "dopants": {"Ge": {"effective_coordination_number": 4.31, "oxygen_bond_angstrom": 1.79, "share_of_its_oxygens_on_Si": 0.22, "share_of_its_oxygens_on_Hf": 0.56}, "Tc": {"effective_coordination_number": 3.85, "oxygen_bond_angstrom": 1.714, "share_of_its_oxygens_on_Si": 0.17, "share_of_its_oxygens_on_Hf": 0.08}}, "Si_O_Si_bridges": 44, "oxygens_on_one_Si": 8, "O_O_bonds": 0}, "structure_from_the_learned_potentials": {"cell_angstrom": [10.5, 10.5, 31.0], "elements": "Si O O Si O O O O O O O O O O Si O O O O Si O Si O Si O O O Si O O Si O Si Si O O O O O Si O O Si Si Si Si Si O O O O O O Si Si O O O Si Si Si Si O O O O O O Si Si O O O O Hf O O Hf Hf O O Hf O O O O O Hf Hf O O Hf Hf O O Hf O O O O O Hf O O O Hf Hf Hf O O Hf O O O Hf O O O O O O O O Hf O Hf Hf Hf Hf O O O O O O O O Hf Hf Hf Hf O O O O O O O O O O Tc O O O O O Tc Tc O O O O Tc Ge Tc O O O Tc O Ge O O O O O", "tags": "100111110011010010000000101011011001100100010100000110010011110011111001221221222221111112221121211121212221121212221122112211212111221212221111111111111111111111111111111111111", "positions_angstrom": [[5.723, 5.597, 9.622], [6.033, 1.217, 6.058], [3.886, 8.082, 8.374], [3.226, 5.177, 11.577], [2.759, 1.761, 9.826], [10.034, 7.018, 11.236], [9.644, 0.545, 9.875], [6.664, 4.365, 10.078], [4.447, 2.524, 7.784], [1.002, 2.716, 5.021], [3.903, 5.389, 13.06], [8.041, 2.273, 11.189], [8.086, 0.843, 7.743], [1.378, 7.768, 9.449], [3.244, 1.565, 8.314], [6.092, 9.52, 7.59], [1.927, 6.086, 11.326], [9.304, 9.105, 7.792], [6.905, 5.936, 5.786], [1.547, 9.244, 5.625], [5.449, 5.414, 8.037], [9.769, 4.477, 8.253], [0.288, 3.91, 7.153], [2.596, 6.413, 5.748], [6.767, 8.665, 12.148], [10.462, 9.365, 5.345], [7.787, 9.344, 9.802], [6.982, 0.121, 6.76], [5.182, 10.041, 18.589], [4.319, 5.488, 10.43], [2.14, 1.703, 5.636], [8.799, 4.777, 11.461], [6.595, 8.549, 10.54], [4.805, 9.402, 8.561], [7.857, 9.764, 5.692], [8.95, 3.429, 9.134], [7.576, 9.624, 14.567], [8.753, 5.523, 7.563], [1.642, 5.239, 5.15], [3.355, 2.268, 11.217], [5.622, 3.816, 5.885], [9.032, 7.354, 5.729], [8.516, 5.862, 5.999], [9.188, 1.122, 11.33], [4.952, 2.414, 6.234], [7.229, 9.952, 13.039], [9.152, 8.893, 6.157], [4.192, 6.049, 5.728], [2.104, 0.169, 5.084], [2.278, 7.878, 5.043], [9.487, 4.816, 5.138], [2.643, 3.671, 11.523], [8.033, 6.368, 13.484], [5.515, 5.344, 6.401], [2.284, 7.912, 8.125], [5.262, 9.387, 10.11], [2.138, 6.531, 7.303], [2.01, 1.713, 7.272], [8.727, 10.224, 8.815], [7.057, 9.747, 16.11], [0.757, 6.518, 10.274], [8.08, 3.729, 10.478], [3.814, 0.082, 8.152], [1.738, 9.137, 7.228], [0.217, 5.344, 9.306], [9.229, 2.133, 14.668], [6.444, 7.011, 10.029], [3.394, 1.29, 12.553], [5.0, 1.72, 12.766], [0.465, 4.179, 5.563], [3.65, 2.209, 5.286], [5.006, 2.434, 11.27], [7.256, 10.091, 25.913], [2.008, 3.08, 25.93], [7.438, 4.71, 21.85], [2.008, 10.084, 25.918], [4.451, 6.576, 25.979], [2.503, 8.327, 21.842], [5.88, 3.08, 24.439], [9.695, 3.083, 25.976], [7.255, 3.087, 25.906], [0.635, 10.085, 24.446], [9.697, 6.587, 25.97], [6.333, 4.582, 20.208], [10.02, 6.559, 18.82], [3.825, 7.92, 17.466], [7.361, 8.45, 16.965], [4.798, 3.156, 20.49], [10.21, 3.214, 20.584], [2.007, 6.587, 25.929], [4.451, 3.074, 25.974], [0.637, 3.086, 24.455], [2.38, 4.915, 21.819], [3.982, 3.218, 18.328], [10.02, 4.834, 24.161], [4.856, 10.251, 20.714], [2.044, 8.332, 23.966], [0.81, 10.098, 22.322], [8.679, 0.431, 20.816], [6.104, 10.287, 22.25], [7.292, 8.334, 23.961], [8.476, 7.833, 18.603], [10.018, 8.336, 24.155], [0.908, 6.66, 22.078], [2.047, 4.837, 23.973], [8.55, 8.335, 25.543], [3.3, 1.327, 25.552], [8.056, 0.99, 18.789], [4.28, 8.354, 20.515], [7.294, 4.842, 23.957], [2.196, 1.388, 21.826], [4.45, 10.077, 25.977], [7.995, 5.853, 17.134], [9.697, 10.085, 25.969], [8.547, 1.335, 25.54], [7.29, 1.335, 23.955], [3.377, 10.164, 22.115], [6.211, 6.335, 22.25], [10.019, 1.338, 24.156], [4.764, 1.328, 24.155], [1.53, 8.677, 20.164], [3.397, 3.129, 21.992], [4.769, 4.831, 24.164], [3.299, 8.326, 25.552], [0.788, 1.401, 20.36], [5.228, 6.532, 20.55], [8.547, 4.834, 25.544], [10.423, 9.81, 20.484], [5.881, 10.08, 24.444], [9.412, 8.06, 20.711], [8.564, 0.016, 12.323], [9.202, 9.791, 18.683], [2.043, 1.339, 23.967], [4.767, 8.328, 24.161], [2.849, 10.463, 17.162], [7.257, 6.586, 25.923], [9.122, 2.566, 18.991], [0.638, 6.585, 24.452], [5.886, 6.581, 24.449], [3.302, 4.828, 25.557], [7.387, 1.363, 21.914], [6.062, 3.032, 22.257], [9.169, 5.23, 21.067], [0.894, 3.1, 22.334], [5.183, 2.853, 13.922], [3.419, 4.183, 15.638], [1.363, 3.175, 17.452], [3.493, 6.584, 22.102], [2.53, 5.528, 18.028], [5.345, 5.712, 17.848], [7.421, 0.6, 16.907], [2.795, 4.032, 17.361], [6.83, 7.359, 19.587], [2.149, 8.316, 15.342], [5.353, 9.8, 15.837], [10.458, 7.412, 13.724], [10.11, 8.103, 16.513], [6.516, 5.089, 16.808], [4.23, 9.523, 17.237], [0.015, 1.684, 12.105], [10.35, 4.826, 13.547], [1.014, 5.852, 15.777], [0.398, 10.477, 14.472], [0.154, 1.565, 13.979], [4.558, 4.418, 14.338], [9.471, 5.994, 12.732], [1.441, 2.506, 14.498], [6.665, 3.446, 17.118], [6.03, 0.543, 13.005], [0.693, 7.458, 15.37], [3.86, 4.944, 20.314], [10.348, 6.467, 20.556], [1.008, 4.809, 20.3], [6.376, 1.449, 20.049], [5.897, 5.309, 15.079], [3.718, 1.361, 20.312], [8.646, 2.961, 21.874]]}, "structure_after_r2SCAN": {"cell_angstrom": [10.5, 10.5, 31.0], "elements": "Si O O Si O O O O O O O O O O Si O O O O Si O Si O Si O O O Si O O Si O Si Si O O O O O Si O O Si Si Si Si Si O O O O O O Si Si O O O Si Si Si Si O O O O O O Si Si O O O O Hf O O Hf Hf O O Hf O O O O O Hf Hf O O Hf Hf O O Hf O O O O O Hf O O O Hf Hf Hf O O Hf O O O Hf O O O O O O O O Hf O Hf Hf Hf Hf O O O O O O O O Hf Hf Hf Hf O O O O O O O O O O Tc O O O O O Tc Tc O O O O Tc Ge Tc O O O Tc O Ge O O O O O", "tags": "100111110011010010000000101011011001100100010100000110010011110011111001221221222221111112221121211121212221121212221122112211212111221212221111111111111111111111111111111111111", "positions_angstrom": [[5.726, 5.6, 9.623], [6.033, 1.217, 6.058], [3.886, 8.082, 8.374], [3.244, 5.158, 11.579], [2.745, 1.765, 9.812], [10.009, 6.962, 11.205], [9.658, 0.524, 9.868], [6.693, 4.401, 10.106], [4.447, 2.524, 7.784], [1.002, 2.716, 5.021], [3.954, 5.357, 13.036], [7.984, 2.223, 11.12], [8.086, 0.843, 7.743], [1.384, 7.748, 9.452], [3.244, 1.565, 8.314], [6.092, 9.52, 7.59], [1.928, 6.058, 11.339], [9.304, 9.105, 7.792], [6.905, 5.936, 5.786], [1.547, 9.244, 5.625], [5.449, 5.414, 8.037], [9.769, 4.477, 8.253], [0.288, 3.91, 7.153], [2.596, 6.413, 5.748], [6.795, 8.643, 12.114], [10.462, 9.365, 5.345], [7.782, 9.35, 9.786], [6.982, 0.121, 6.76], [4.722, 9.922, 18.405], [4.318, 5.477, 10.412], [2.14, 1.703, 5.636], [8.91, 4.654, 11.46], [6.593, 8.552, 10.521], [4.805, 9.402, 8.561], [7.857, 9.764, 5.692], [8.938, 3.412, 9.097], [7.58, 9.537, 14.53], [8.753, 5.523, 7.563], [1.642, 5.239, 5.15], [3.362, 2.245, 11.203], [5.622, 3.816, 5.885], [9.032, 7.354, 5.729], [8.516, 5.862, 5.999], [9.162, 1.115, 11.305], [4.952, 2.414, 6.234], [7.242, 9.918, 13.027], [9.152, 8.893, 6.157], [4.192, 6.049, 5.728], [2.104, 0.169, 5.084], [2.278, 7.878, 5.043], [9.487, 4.816, 5.138], [2.666, 3.651, 11.52], [7.808, 6.298, 13.238], [5.515, 5.344, 6.401], [2.284, 7.912, 8.125], [5.262, 9.399, 10.104], [2.138, 6.531, 7.303], [2.01, 1.713, 7.272], [8.726, 10.224, 8.811], [6.989, 9.512, 16.058], [0.768, 6.49, 10.277], [8.09, 3.699, 10.458], [3.814, 0.082, 8.152], [1.738, 9.137, 7.228], [0.234, 5.319, 9.3], [9.366, 2.052, 14.702], [6.435, 7.027, 9.985], [3.386, 1.222, 12.495], [4.985, 1.653, 12.744], [0.465, 4.179, 5.563], [3.65, 2.209, 5.286], [5.011, 2.394, 11.255], [6.967, 9.939, 25.828], [1.719, 2.928, 25.846], [7.152, 4.573, 21.77], [1.72, 9.932, 25.834], [4.163, 6.425, 25.895], [2.213, 8.183, 21.764], [5.592, 2.928, 24.354], [9.407, 2.932, 25.892], [6.967, 2.935, 25.822], [0.347, 9.933, 24.362], [9.408, 6.435, 25.886], [6.044, 4.451, 20.117], [9.774, 6.463, 18.741], [3.309, 7.893, 17.182], [7.436, 8.192, 16.804], [4.511, 3.005, 20.438], [9.917, 3.06, 20.521], [1.719, 6.435, 25.844], [4.163, 2.922, 25.89], [0.349, 2.934, 24.371], [2.088, 4.754, 21.745], [3.666, 3.048, 18.233], [9.732, 4.682, 24.076], [4.554, 10.092, 20.619], [1.756, 8.18, 23.882], [0.537, 9.94, 22.236], [8.41, 0.31, 20.748], [5.81, 10.134, 22.145], [7.004, 8.182, 23.877], [8.198, 7.685, 18.653], [9.73, 8.184, 24.07], [0.631, 6.507, 22.001], [1.758, 4.685, 23.889], [8.262, 8.183, 25.459], [3.011, 1.175, 25.467], [7.8, 0.856, 18.748], [3.962, 8.208, 20.409], [7.005, 4.69, 23.873], [1.921, 1.241, 21.748], [4.162, 9.925, 25.892], [7.723, 5.599, 17.374], [9.408, 9.933, 25.885], [8.258, 1.183, 25.456], [7.002, 1.183, 23.87], [3.103, 10.019, 22.026], [5.925, 6.196, 22.161], [9.731, 1.186, 24.072], [4.476, 1.176, 24.071], [1.229, 8.508, 20.083], [3.12, 2.978, 21.934], [4.481, 4.679, 24.079], [3.011, 8.175, 25.468], [0.516, 1.246, 20.278], [4.901, 6.382, 20.497], [8.259, 4.682, 25.459], [10.154, 9.675, 20.412], [5.593, 9.928, 24.36], [9.127, 7.913, 20.665], [8.579, 0.026, 12.334], [8.932, 9.644, 18.632], [1.755, 1.187, 23.882], [4.479, 8.176, 24.077], [2.763, 10.498, 16.525], [6.969, 6.434, 25.838], [8.863, 2.429, 18.888], [0.35, 6.433, 24.367], [5.598, 6.429, 24.365], [3.014, 4.676, 25.472], [7.083, 1.213, 21.841], [5.776, 2.885, 22.161], [8.872, 5.105, 20.968], [0.611, 2.95, 22.24], [5.126, 2.77, 13.909], [3.347, 4.186, 15.591], [1.149, 3.038, 17.122], [3.21, 6.432, 22.014], [2.2, 5.362, 17.969], [5.004, 5.59, 17.785], [7.162, 0.376, 16.876], [2.561, 3.92, 17.241], [6.473, 7.275, 19.494], [2.369, 8.266, 14.57], [5.303, 9.391, 15.732], [10.184, 7.462, 13.69], [10.732, 8.463, 16.357], [6.268, 4.879, 16.93], [3.966, 9.413, 16.949], [-0.02, 1.754, 12.038], [10.117, 4.884, 13.714], [1.141, 6.009, 15.537], [0.577, 10.462, 14.259], [0.25, 1.567, 13.887], [4.529, 4.346, 14.329], [9.364, 6.0, 12.721], [1.539, 2.54, 14.328], [6.316, 3.231, 17.25], [6.031, 0.494, 12.978], [0.89, 7.609, 15.077], [3.552, 4.775, 20.229], [10.086, 6.32, 20.483], [0.714, 4.65, 20.216], [6.09, 1.276, 19.95], [5.906, 5.12, 15.127], [3.432, 1.222, 20.226], [8.34, 2.825, 21.778]]}, "run_times": ["melt and quench of 2 cells with the learned potential PET-MAD, 64 runs (177 atoms): 2,318 to 9,558 s each on 4 vCPUs (AMD EPYC, Intel Xeon).", "r²SCAN relaxation, 124 runs (177 atoms): 171 to 2,116 s each on 16 vCPUs (AMD EPYC, Intel Xeon).", "HSE06 single point, 3 runs (177 atoms): 938 to 993 s each on 16 vCPUs (AMD EPYC)."]}